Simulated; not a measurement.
{"formula": "RaCr(AsO4)2", "space_group": "C2/m", "property": "magnetic ordering temperature, exchange couplings and magnons", "method": {"name": "r²SCAN+U (U = 1 eV on Cr) fit to collinear orders' energies, with a classical Monte Carlo", "program": "The DFT code and UppASD 6.0.2", "known_error": "On oxides and fluorides with a U it was mostly too low, and came within a quarter of the measured ordering temperature for 7 of 9 in our first test but only 1 of 11 in a second, where it gave 0.1 to 2 times the measured one, and it was far too high for a ferromagnetic iodide."}, "notes": ["These values belong to the calculated collinear order, which may well not be the real one, and another order would have others.", "The couplings are from the energies of collinear orders, with the relaxed crystal held. 10 runs were made, in cells of up to 24 atoms. The k-meshes have 54 to 72 points.", "The model leaves out anisotropy, which can hold a collinear order against a small gain.", "The Curie–Weiss temperature is much rougher than an ordering temperature, and can have the wrong sign where couplings compete.", "A coupling's neighbours are the number of such pairs that an atom of its first site has, on average.", "With the same couplings, quantum spins S would have mean-field and Curie–Weiss temperatures (S + 1)/S times as large as these classical ones.", "With a U the couplings and magnons may still be too strong. Classical spins order too low, which can hide that in the temperature.", "The values leave out spin–orbit coupling.", "The remaining notes are on the crystal's structure and ground state.", "Nearly all the compounds of Ra from which the hull is built are copies of like elements' compounds, so a missing competing phase is likelier than usual.", "r²SCAN+U can choose the wrong magnetic order, or give one to a crystal that really has none."], "caution": "Some of these results are doubtful; see the notes after them.", "values": {"neel_temperature_K": null, "mean_field_temperature_K": null, "curie_weiss_temperature_K": -9.0, "model_keeps_the_order": false, "magnon_bandwidth_meV": null, "mean_spins_with_what_they_induce_μB": {"Cr": 2.0}, "chief_couplings": [{"pair": "Cr–Cr", "distance_Å": 4.88, "neighbours": 4, "spins": "half opposed", "J_meV": 0.48}, {"pair": "Cr–Cr", "distance_Å": 5.4, "neighbours": 2, "spins": "opposed", "J_meV": -2.05}, {"pair": "Cr–Cr", "distance_Å": 8.01, "neighbours": 2, "spins": "opposed", "J_meV": -0.07}]}, "structure": {"cell": {"a": 8.129, "b": 5.399, "c": 8.012, "beta": 95.72}, "sites": [["Ra", "2a", 0, 0, 0], ["Cr", "2c", 0, 0, 0.5], ["As", "4i", 0.3761, 0, 0.693], ["O", "4i", 0.2278, 0, 0.5269], ["O", "4i", 0.3179, 0, 0.8862], ["O", "8j", 0.0041, 0.2449, 0.3234]], "relaxed_in": "r²SCAN+U (U = 1 eV on Cr)", "starting_structure": "a guess, made by putting other elements into another crystal's structure, with its cell estimated from like compounds, by learned potentials and a fit to DFT's volumes"}, "ground_state": {"method": "r²SCAN+U", "program": "dft", "energy_above_hull_meV_per_atom": 22, "magnetic_order": "antiferromagnetic"}, "notes_on_the_results": {"notes": ["They are fitted to E = −Σ J e·e over pairs of unit vectors, so a positive J favours parallel spins. There are 4 couplings, out to 9.0 Å, which take in those of longer bonds. Of the couplings, 1 is too small to tell from none, and taken as none. The fit has no separate term for one bond within that reach, at 8.13 Å, so its coupling is either missing or taken in by others. The fit misses the energies by 0.01 meV per spin, where those energies span 5.2 meV per spin.", "All of one atom's couplings add up to: Cr +4.24 meV. In such a sum each counts as positive where it favours this order. In the model, parallel spins lie 3.3 meV per spin above this order, with the structure held.", "Cooled in UppASD, the model ends in a spiral or canted state, 0.05 meV per spin below this order. That gain is 2.5% of the cooled state's energy. In that state the Cr–Cr pairs at 4.88 Å that are opposed in this order have a mean cosine of +0.02, and the Cr–Cr pairs at 4.88 Å that are parallel in this order have a mean cosine of +0.17.", "In a classical Monte Carlo (UppASD) the cooled state orders at 4.4 K, against 17 K in mean field. Since that state isn't the collinear order that was calculated, neither of its temperatures is given as a value.", "The remaining notes are on the crystal's structure and ground state.", "In our tests on oxides of tetravalent or pentavalent Cr, so narrow a gap in r²SCAN with a U was typically a quarter of HSE06's. So it may be several times too narrow, though the only one that we could set against measurement was too wide."]}, "run_times": {"this_property": ["r²SCAN+U single point, 10 runs (24 atoms, spin-polarised): from 26 s to 3.4 min (both of those: 54 k-points) on 16 vCPUs, summing to 13 min.", "UppASD, classical Heisenberg Monte Carlo temperature scan with the model's ground state (2 spins and 8 couplings per cell, supercells of some thousands of spins): 25 s on 16 vCPUs (AMD EPYC).", "Together these used 3.6 vCPU-hours."]}}